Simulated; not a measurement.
{"formula": "Hf10FeSb5", "space_group": "I422", "property": "relaxed structure and formation energy", "method": {"name": "r²SCAN", "program": "dft", "known_error": "On magnetic metals in our tests, it missed measured formation enthalpies by 0.08 eV per atom and volumes by 2% on average. Its competing phases and elements may have used any of our builds. Put on one zero, their energies agreed within 0.13 meV per atom in nine of ten, but about one magnetic run in fifty ended in another state."}, "notes": ["A learned potential took the relaxation's first steps, and DFT finished it. No distortion of lower symmetry was looked for, except any that an order of spins or orbitals brings, so the crystal may be unstable against one.", "The values with spin–orbit coupling rest on a further run, with no atom moved and the spins started along c. All the others leave it out.", "The hull is built from a list of measured and predicted phases of these elements, in the same method. Most of those were relaxed by a learned potential and then loosely by DFT, which in a few left the potential's cell as it was.", "In our tests the cohesive energies of 22 transition metals missed by 0.4 eV per atom on average, and a compound carries its elements' errors in proportion.", "The states at the Fermi level are averaged over about 0.1 eV.", "A label such as Hf1 counts that element's sites, in the structure's order.", "Our list of phases has no other structure of this formula, so none was compared.", "r²SCAN puts the magnetic metals Cr, Fe and Co too low in energy beside many of their compounds, so one that has been made can seem unstable, most of all where that element is among its competing phases. In our tests, the formation energies of CoSb, Co₂P, Zr₂Co, HfCo₂, FeGe, FeSi and Cr₃Si lay about 0.1 to 0.2 eV per atom above measured ones, but those of Pt's alloys with Cr or Fe (CrPt₃, FePt, FePt₃ and Fe₃Pt) lay about as far below.", "r²SCAN can give a metal moments that are too large, or that the real one lacks, and can choose the wrong order."], "caution": "Some of these results are doubtful; see the notes after them.", "values": {"formation_energy_eV_per_atom": -0.514, "energy_above_hull_meV_per_atom": 0, "cohesive_energy_eV_per_atom": 5.58, "band_gap_eV": 0.0, "states_at_fermi_level_per_eV_per_atom": 0.63, "unenhanced_sommerfeld_coefficient_mJ_per_K2_per_mol_of_atoms": 1.48, "density_g_per_cm3": 12.17, "volume_Å3_per_atom": 20.89, "magnetic_order": "antiferromagnetic", "kind_of_order_is_decided_in_this_method": false, "net_moment_μB_per_formula_unit": 0.0, "formation_energy_with_spin_orbit_eV_per_atom": -0.517, "band_gap_with_spin_orbit_eV": 0.0, "states_at_fermi_level_with_spin_orbit_per_eV_per_atom": 0.63, "dimensions_of_bonding": 3, "is_polar": false, "nearest_neighbours_Å": {"Fe–Sb": 2.78, "Hf–Hf": 2.78, "Hf–Fe": 2.84, "Hf–Sb": 2.9}, "neighbours": {"Hf1": "10 Hf (2 at 2.78, 4 at 3.49 and 4 at 3.53 Å) and 4 Sb at 2.90 Å", "Hf2": "1 Fe at 2.84 Å, 5 Sb at 2.90 to 3.27 Å and 9 Hf at 3.15 to 3.61 Å", "Fe": "2 Sb at 2.78 Å and 8 Hf at 2.84 Å", "Sb1": "2 Fe at 2.78 Å and 8 Hf at 2.90 Å", "Sb2": "10 Hf at 2.90 to 3.27 Å"}, "shortest_distances_of_other_pairs_Å": {"Sb–Sb": 3.85}, "lowest_mixture_of_other_formulas": [{"formula": "Hf5Sb3", "space_group": "I4/mcm", "share_of_atoms": 0.654, "formation_energy_eV_per_atom": -0.557, "structure_is_by_analogy": true}, {"formula": "Hf6FeSb2", "space_group": "P-62m", "share_of_atoms": 0.303, "formation_energy_eV_per_atom": -0.441, "structure_is_from": "the Materials Project"}, {"formula": "HfFe2", "space_group": "Fd-3m", "share_of_atoms": 0.043, "formation_energy_eV_per_atom": -0.256, "structure_is_from": "the Materials Project"}], "energy_above_that_mixture_meV_per_atom": -6}, "structure": {"cell": {"a": 10.973, "c": 5.551}, "sites": [["Hf", "4c", 0, 0.5, 0], ["Hf", "16k", 0.0757, 0.216, 0.7595], ["Fe", "2a", 0, 0, 0], ["Sb", "2b", 0, 0, 0.5], ["Sb", "8j", 0.336, 0.836, 0.25]], "relaxed_in": "r²SCAN", "before_relaxation": {"source": "a calculated one, made by putting other elements into a structure from the Materials Project or the Crystallography Open Database and relaxing it with the learned potential PET-OMat", "space_group": "I422", "cell": {"a": 11.035, "c": 5.528}, "sites": [["Hf", "4c", 0, 0.5, 0], ["Hf", "16k", 0.0755, 0.2165, 0.7607], ["Fe", "2a", 0, 0, 0], ["Sb", "2b", 0, 0, 0.5], ["Sb", "8j", 0.3355, 0.8355, 0.25]]}}, "notes_on_the_results": {"notes": ["The formation energy is relative to hcp Hf, ferromagnetic bcc Fe and rhombohedral Sb.", "The magnetic order is undecided, since the lowest states are too close to rank with confidence."]}, "run_times": {"relaxation_and_ground_state": ["The learned potential PET-OMat, first guess at the structure, which DFT may not use (16 atoms): 7 s on 4 vCPUs (Intel Xeon).", "r²SCAN single point, 2 runs (16 atoms): 55 s (160 k-points, light settings) and 89 s (45 k-points, spin-polarised) on 4 vCPUs (Intel Xeon).", "r²SCAN single point, 8 runs (spin-polarised): from 36 s (16 atoms, 160 k-points, light settings) to 4.0 min (32 atoms, 160 k-points) on 16 vCPUs, summing to 17 min.", "r²SCAN relaxation (16 atoms, 160 k-points, spin-polarised, 5 steps): 80 s on 16 vCPUs (Intel Xeon).", "r²SCAN single point with band energies (32 atoms, 160 k-points, bands at 84 k-points, spin-polarised): 13 min on 16 vCPUs (Intel Xeon).", "r²SCAN single point with density of states (32 atoms, 48 k-points, 384-point k-mesh for the density of states, spin-polarised): 4.1 min on 16 vCPUs (Intel Xeon).", "r²SCAN+SOC single point with density of states (32 atoms, 48 k-points, 384-point k-mesh for the density of states): 22 min on 16 vCPUs (Intel Xeon).", "Together these used 15 vCPU-hours."]}}